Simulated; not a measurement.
{"formula": "Ba3Bi2F12", "space_group": "P1", "property": "refractive index and optical absorption", "method": {"name": "r²SCAN with spin–orbit coupling, by independent particles, with the shift that would give HSE06's gap without the coupling, and without excitons, local fields or phonons", "program": "dft", "known_error": "In our tests it missed 15 measured gaps of compounds of Tl, Pb or Bi by 0.4 eV on average, mostly too low, and eight refractive indices were 4% too high."}, "notes": ["Each transition is smeared by 0.1 eV, which limits how well an onset is placed.", "The remaining notes are on the crystal's structure and ground state.", "Without spin–orbit coupling, the gap in r²SCAN of a compound of Pb, Bi or Po can be far wider than the real one, as it is in PbTe and Bi₂Te₃.", "With spin–orbit coupling a gap in r²SCAN is usually too narrow, so it needn't be nearer the real one than the gap without."], "values": {"refractive_index_at_long_wavelengths": 1.64, "electronic_permittivity": 2.7, "refractive_index_at_589_nm": 1.66, "refractive_index_at_589_nm_by_polarisation": {"at 46° from b": 1.64, "at 19° from a": 1.67, "at 7° from c": 1.68}, "birefringence_at_long_wavelengths": 0.033, "birefringence_at_589_nm": 0.037, "abbe_number": 46, "onset_of_direct_absorption_at_1_per_μm_eV": 5.76, "onset_above_band_gap_eV": 0.02, "onset_of_direct_absorption_at_10_per_μm_eV": 5.86, "direct_absorption_at_589_nm_per_μm": 0, "efficiency_of_an_ideal_solar_cell_0.5_μm_thick_by_direct_absorption_percent": 0.0}, "structure": {"cell": {"a": 4.343, "b": 4.384, "c": 17.652, "alpha": 91.47, "beta": 94.93, "gamma": 119.2}, "sites": [["Ba", "1a", 0, 0, 0], ["Ba", "1a", 0.2251, 0.5906, 0.7953], ["Ba", "1a", 0.4513, 0.1849, 0.59], ["Bi", "1a", 0.7597, 0.9112, 0.4059], ["Bi", "1a", 0.8188, 0.4919, 0.2041], ["F", "1a", 0.041, 0.9208, 0.2901], ["F", "1a", 0.0337, 0.9763, 0.1468], ["F", "1a", 0.0159, 0.3897, 0.4735], ["F", "1a", 0.1464, 0.5386, 0.6455], ["F", "1a", 0.3069, 0.6449, 0.9506], ["F", "1a", 0.3222, 0.052, 0.4361], ["F", "1a", 0.3966, 0.6618, 0.2106], ["F", "1a", 0.5317, 0.2366, 0.7447], ["F", "1a", 0.6958, 0.3521, 0.059], ["F", "1a", 0.7839, 0.3122, 0.3302], ["F", "1a", 0.7475, 0.811, 0.537], ["F", "1a", 0.9195, 0.9452, 0.8479]], "relaxed_in": "r²SCAN", "starting_structure": "a calculated one from the Alexandria database"}, "ground_state": {"method": "r²SCAN", "program": "dft", "energy_above_hull_meV_per_atom": 68, "magnetic_order": "none"}, "notes_on_the_results": {"notes": ["Every transition is moved up by 0.90 eV, which without the coupling would make the least direct gap 6.77 eV, as in HSE06. The coupling narrows r²SCAN's least direct gap by 1.01 eV, to 4.86 eV, which the shift makes 5.76 eV. It narrows r²SCAN's band gap by 1.03 eV, and the same change turns the 6.77 eV in HSE06 into 5.75 eV.", "All polarisations reach 1 per μm together, at 5.76 eV.", "Up to 13 eV, the mean ε₂, smoothed by 0.1 eV, has peaks of 1.7 at 6.6 eV, 2.0 at 8.3 eV, 2.3 at 9.5 eV and 2.9 at 11.7 eV.", "Without the coupling, by the same functional and shift, absorption would reach 1 per μm at 6.77 eV, which is at its band gap of 6.77 eV; the spread between polarisations would be 0.11 eV; the index at 589 nm would be 1.65; the Abbe number would be 54.4; a film's efficiency would be 0.0%."]}, "run_times": {"this_property": ["r²SCAN single point (17 atoms, 36 k-points): 20 s on 4 vCPUs (AMD EPYC).", "HSE06 single point with band energies (17 atoms, 30 k-points, bands at 8 k-points): 47 s on 16 vCPUs (AMD EPYC).", "r²SCAN+SOC single point with band energies (17 atoms, 36 k-points, with a search for the band edges over many further k-points): 57 s on 16 vCPUs (AMD EPYC).", "r²SCAN+SOC single point with independent-particle optics (17 atoms, 70 k-points, 560-point k-mesh for the optics, 300 bands): 14 min on 16 vCPUs (AMD EPYC).", "r²SCAN single point with independent-particle optics, 2 runs (17 atoms, 70 k-points, 150 bands): 36 s (k·p interpolation between the k-points) and 2.3 min (560-point k-mesh for the optics) on 16 vCPUs (AMD EPYC).", "Together these used 5.0 vCPU-hours."]}}